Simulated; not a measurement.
{"formula": "C20H34N4O4S2", "space_group": "P-1", "property": "spin–orbit splittings at the band edges", "method": {"name": "r²SCAN with spin–orbit coupling", "program": "dft", "known_error": "In our tests on 11 semiconductors with no atom heavier than tellurium, r²SCAN's split-off energies were typically 5% under the measured ones (in Carrier and Wei, arXiv:cond-mat/0403409), while its gaps are usually too narrow, and its spin splittings have had only one test against measurement (Sakano et al., arXiv:1205.3005)."}, "notes": ["The bands, and so the gap, were made self-consistent with spin–orbit coupling, with no atom moved.", "The crystal has an inversion, which with time reversal keeps every level twofold, so no band's spins are split.", "Coordinates of k are in the reciprocal axes of the conventional cell.", "The remaining notes are on the crystal's structure and ground state.", "In a crystal of molecules, the gap in r²SCAN+rVV10 was typically 35 to 45% narrower than by G₀W₀ in our tests."], "values": {"r²SCAN_gap_without_the_coupling_eV": 3.36, "r²SCAN_gap_with_the_coupling_eV": 3.36, "valence_top_at": "near k = (0.12, −0.25, 0.08)", "conduction_bottom_at": "zone-boundary point k = (0.5, 0, 0)", "valence_spin_splitting_meV": 0, "valence_spin_splitting_coefficient_α_eV_Å": 0, "conduction_spin_splitting_meV": 0, "conduction_spin_splitting_coefficient_α_eV_Å": 0}, "structure": {"cell": {"a": 7.696, "b": 7.427, "c": 10.97, "alpha": 76.38, "beta": 83.64, "gamma": 66.33}, "sites": [["C", "2i", 0.0561, 0.183, 0.0666], ["C", "2i", 0.0811, 0.4619, 0.7116], ["C", "2i", 0.0911, 0.8495, 0.8357], ["C", "2i", 0.1053, 0.2623, 0.416], ["C", "2i", 0.2188, 0.4822, 0.6279], ["C", "2i", 0.2604, 0.0386, 0.0954], ["C", "2i", 0.288, 0.6952, 0.874], ["C", "2i", 0.3965, 0.0695, 0.9879], ["C", "2i", 0.4245, 0.3529, 0.6277], ["C", "2i", 0.4479, 0.7145, 0.788], ["H", "2i", 0.0179, 0.1722, 0.9758], ["H", "2i", 0.0468, 0.3375, 0.0551], ["H", "2i", 0.0581, 0.839, 0.7439], ["H", "2i", 0.0871, 1.0016, 0.8247], ["H", "2i", 0.1055, 0.3417, 0.7939], ["H", "2i", 0.2945, 0.5429, 0.8814], ["H", "2i", 0.2696, 0.0236, 0.5476], ["H", "2i", 0.2709, 0.8826, 0.1151], ["H", "2i", 0.3025, 0.0602, 0.1815], ["H", "2i", 0.3216, 0.696, 0.9682], ["H", "2i", 0.2724, 0.4023, 0.2343], ["H", "2i", 0.3526, 0.0486, 0.9021], ["H", "2i", 0.3856, 0.1052, 0.413], ["H", "2i", 0.3836, 0.2262, 0.969], ["H", "2i", 0.4517, 0.2175, 0.701], ["H", "2i", 0.4723, 0.3056, 0.5385], ["H", "2i", 0.5128, 0.4282, 0.6454], ["O", "2i", 0.3853, 0.4188, 0.1734], ["O", "2i", 0.4238, 0.8442, 0.6904], ["N", "2i", 0.0998, 0.3961, 0.3117], ["N", "2i", 0.263, 0.1047, 0.4588], ["S", "2i", 0.1156, 0.6955, 0.5104]], "relaxed_in": "r²SCAN+rVV10", "starting_structure": "a measured one from the Crystallography Open Database"}, "ground_state": {"method": "r²SCAN+rVV10", "program": "dft", "energy_above_hull_meV_per_atom": 118, "magnetic_order": "none"}, "notes_on_the_results": {"notes": ["Without the coupling, neither edge is a threefold level that lies clear of the other bands, so no split-off energy is given.", "The remaining notes are on the crystal's structure and ground state.", "Its volume ends 8% smaller than in the measured structure from which it began. The calculation leaves out thermal and zero-point expansion."]}, "run_times": {"this_property": ["r²SCAN single point, 2 runs (64 atoms): 6 s (18 k-points) and 15 s (75 k-points) on 16 vCPUs (AMD EPYC).", "r²SCAN single point with band energies, 3 runs (64 atoms, 18 k-points): from 11 s (bands at 30 k-points) to 25 s (bands at 94 k-points) on 16 vCPUs (AMD EPYC), summing to 54 s.", "r²SCAN+SOC single point with band energies (64 atoms, 18 k-points, with a search for the band edges over many further k-points): 24 s on 16 vCPUs (AMD EPYC).", "Together these used 26 vCPU-minutes."]}}